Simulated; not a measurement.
{"formula": "La2MnCuN", "space_group": "P4/mmm", "property": "altermagnetism and spin splitting", "method": {"name": "r²SCAN", "program": "dft", "known_error": "Its classing of a given order agreed with a second analysis for all 137 antiferromagnets in our tests, so it is as sure as the calculated order and structure."}, "notes": ["In the calculated order, spins are opposed in all of the Mn–Mn pairs at 3.78 Å and in none at 5.23 Å. The real crystal's pattern can be another.", "The remaining notes are on the crystal's structure and ground state.", "r²SCAN can give a metal moments that are too large, or that the real one lacks, and can choose the wrong order."], "structure": {"cell": {"a": 5.235, "c": 3.777}, "sites": [["La", "2e", 0, 0.5, 0.5], ["Mn", "1a", 0, 0, 0], ["Cu", "1c", 0.5, 0.5, 0], ["N", "1b", 0, 0, 0.5]], "relaxed_in": "r²SCAN", "starting_structure": "a calculated one from the Alexandria database"}, "values": {"is_altermagnet": false, "largest_spin_moment_within_a_sphere_μB": 2.81}, "ground_state": {"method": "r²SCAN", "program": "dft", "energy_above_hull_meV_per_atom": 50, "magnetic_order": "antiferromagnetic"}, "notes_on_the_results": {"notes": ["It isn't an altermagnet, since a translation takes one spin's atoms to the other's, which makes the two spins' bands the same at every k-point. None of the orders that were searched is one."]}}